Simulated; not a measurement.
{"formula": "RhI3", "space_group": "C2/m", "property": "one free layer's structure and bands, and the energy to peel it off the crystal", "method": {"name": "r²SCAN+rVV10, with HSE06 for the gap that is marked so", "program": "dft", "known_error": "In our tests its exfoliation energies lay within the wide scatter of measurements for three crystals and 35% under the one measurement for a fourth, the gaps of 11 monolayers were on average a fifth narrower than tunnelling spectra give on a substrate (which itself narrows them), and the ionisation energies of three dichalcogenides were within 0.15 eV of the usual values on a substrate, so that with the narrow gaps their affinities came out 0.4 to 0.6 eV too large, while wide-gap BN's ionisation energy was 1.5 eV too small. Those tests were all without HSE06."}, "notes": ["Here k is in the reciprocal vectors of the layer's cell.", "The layer's other figures leave out spin–orbit coupling.", "The shortest contact between the crystal's layers is I–I.", "The layer was relaxed with about 14 Å of vacuum between its images, keeping its symmetry, and wasn't tested for distortions or unstable vibrations. Its cell is converged to about 0.3% by its stress, with any steps made between relaxations in fixed cells.", "The space group and the ground state are the bulk crystal's, as are the sizes of the errors in the later notes, though their warnings about the method hold for the layer too.", "The remaining notes are on the crystal's structure and ground state.", "In our tests on compounds of Rh, Ir, Pd, Pt or Au with oxygen or a halogen, the gap in r²SCAN+rVV10 was typically 30 to 50% narrower than HSE06's, which may itself be too wide.", "With spin–orbit coupling a gap in r²SCAN+rVV10 is usually too narrow, so it needn't be nearer the real one than the gap without."], "caution": "Some of these results are doubtful; see the notes after them.", "values": {"exfoliation_energy_meV_per_Å2": 15.6, "exfoliation_energy_meV_per_atom": 78, "layer_band_gap_eV": 1.53, "layer_gap_is_direct": null, "layer_least_direct_gap_eV": 1.54, "layer_least_direct_gap_at": "a point 0.5 of the way from Γ to K", "layer_band_gap_hse06_eV": 2.24, "layer_band_gap_with_spin_orbit_eV": 1.25, "layer_ionisation_energy_eV": 5.87, "layer_electron_affinity_eV": 4.34, "layer_magnetic_order": "none", "layer_thickness_between_outermost_nuclei_Å": 3.02, "layer_strain_when_freed_percent": 0.0, "layer_spacing_in_the_crystal_Å": 6.51, "shortest_contact_between_layers_Å": 4.06}, "structure": {"free_layer": {"layer_group_in_its_standard_setting": "p-31m", "cell": {"a": 6.798, "b": 6.798, "gamma": 120.0}, "columns": ["element", "x", "y", "height_Å"], "atoms": [["Rh", 0.3333, 0.6667, 0.0], ["Rh", 0.6667, 0.3333, 0.0], ["I", 0.0, 0.6464, -1.512], ["I", 0.3536, 0.3536, -1.512], ["I", 0.6464, 0.0, -1.512], ["I", 0.0, 0.3536, 1.512], ["I", 0.3536, 0.0, 1.512], ["I", 0.6464, 0.6464, 1.512]], "relaxed_in": "r²SCAN+rVV10"}, "bulk_crystal": {"cell": {"a": 6.799, "b": 11.774, "c": 6.837, "beta": 107.87}, "sites": [["Rh", "4g", 0, 0.1666, 0], ["I", "4i", 0.2187, 0, 0.234], ["I", "8j", 0.2471, 0.3238, 0.2309]], "relaxed_in": "r²SCAN+rVV10", "starting_structure": "a calculated one from the Materials Project"}}, "ground_state": {"method": "r²SCAN+rVV10", "program": "dft", "energy_above_hull_meV_per_atom": 0, "magnetic_order": "none"}, "notes_on_the_results": {"notes": ["The layer's gap comes out indirect, with its valence top at a point near k = (0.22, 0.11) and its conduction bottom at Γ, but by under 0.1 eV, too little for the method to settle.", "In HSE06, by the DFT code, at the same positions and without spin–orbit coupling, the layer's gap is 2.24 eV, direct or nearly so. The crystal's gap in HSE06 is 1.90 eV.", "In the DFT code's r²SCAN+rVV10, the layer's gap is 1.25 eV with spin–orbit coupling and 1.53 eV without."]}, "run_times": {"this_property": ["r²SCAN+rVV10 single point, 10 runs (8 atoms): from 10 s (16 k-points, cell with vacuum) to 24 s (80 k-points) on 4 vCPUs (Intel Xeon), summing to 2.4 min.", "r²SCAN+rVV10 relaxation in a fixed cell, 2 runs (8 atoms, 16 k-points, cell with vacuum, 4 steps): 9 to 23 s each on 4 vCPUs.", "r²SCAN+rVV10 single point with band energies, 4 runs (8 atoms, 16 k-points, cell with vacuum): from 9 s (bands at 29 k-points) to 17 s (bands at 41 k-points) on 16 vCPUs (Intel Xeon), summing to 45 s.", "HSE06 single point with band energies (8 atoms, 32 k-points, bands at 3 k-points, cell with vacuum): 27 s on 32 vCPUs (AMD EPYC).", "HSE06 single point with band energies (8 atoms, 63 k-points, bands at 4 k-points): 30 s on 16 vCPUs (Intel Xeon).", "r²SCAN+rVV10+SOC single point with band energies, 2 runs (8 atoms, 12 k-points, cell with vacuum): 7 s (bands at 11 k-points) and 16 s (with a search for the band edges over many further k-points) on 16 vCPUs.", "Together these used 52 vCPU-minutes."]}}